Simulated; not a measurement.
{"formula": "La3Ag9Au2", "space_group": "Immm", "property": "orbital make-up of the electronic states", "method": {"name": "r²SCAN, with Löwdin's projections of the states", "program": "our DFT code", "known_error": "In our tests on 61 crystals, our DFT code and VASP agreed within 0.05 eV on a centre and 1 point on a share nine times in ten, but another choice of orbitals often changes a share by 10 to 60% of itself, and typically moves a centre by 0.1 eV, or by 0.3 for an early metal's d and 0.7 for a metal's p."}, "notes": ["Our DFT code projects the states on free atoms' orbitals, made orthogonal by Löwdin's method, and our own script averages over energy, so counts and shares are approximate.", "A shell's centre is the mean energy of the middle 80% of its filled states, over all its element's atoms, and its marks are the means around their 10% and 90% points. Its count includes its share of the bonds, so a formally empty shell has one too.", "Energies are from the Fermi level, and states are counted down to −12 eV, or −17 for La 5d. A shell may have gaps between its marks, so its centre is a mean and needn't be a level. Weight in a distant band can pull a mark far out, and the centre too.", "Densities of states are of both spins, and are converged to about 5%, except beside narrow peaks and in dips. Those at the Fermi level are averaged over about 0.1 eV, so beside a steep edge they take in its tail.", "The d shell of La is wide enough to take in part of the neighbours' states, so its weight in the filled states and at the Fermi level can be too high.", "The f shell of La is empty in the free atom, so its count is mixed in from other states, and its weight in the filled states and at the Fermi level depends much on the projection.", "These states are calculated without spin–orbit coupling, which would split Au 5d."], "caution": "Some of these results are doubtful; see the notes after them.", "structure": {"cell": {"a": 4.669, "b": 9.603, "c": 13.78}, "sites": [["La", "2a", 0, 0, 0], ["La", "4i", 0, 0, 0.3163], ["Ag", "2d", 0.5, 0, 0.5], ["Ag", "8l", 0, 0.2756, 0.1236], ["Ag", "8l", 0, 0.3578, 0.3192], ["Au", "4h", 0, 0.2179, 0.5]], "relaxed_in": "r²SCAN", "starting_structure": "a calculated one from the Alexandria database"}, "values": {"filled_shells": {"La 5d": {"electrons_per_atom": 2.2, "centre_eV": -2.42, "lower_mark_eV": -5.8, "upper_mark_eV": -0.2}, "La 4f": {"electrons_per_atom": 0.2, "centre_eV": -2.19, "lower_mark_eV": -5.6, "upper_mark_eV": -0.1}, "Ag 4d": {"electrons_per_atom": 9.8, "centre_eV": -5.01, "lower_mark_eV": -6.1, "upper_mark_eV": -3.7}, "Au 5d": {"electrons_per_atom": 9.7, "centre_eV": -4.57, "lower_mark_eV": -6.1, "upper_mark_eV": -3.4}}, "states_at_the_fermi_level_per_eV_per_atom": 0.5, "mean_states_per_eV_per_atom_in_ranges_from_the_fermi_level": {"−1.5 to 0 eV": 0.36, "−0.3 to 0 eV": 0.44, "0 to 0.3 eV": 0.58, "0 to 1.5 eV": 1.16}, "shares_at_the_fermi_level_percent": {"La 5d": 46, "La 4f": 6, "Ag 4d": 5, "Au 5d": 2, "the rest": 41}, "states_at_the_fermi_level_per_eV_per_atom_of_its_element": {"La 5d": 1.08, "La 4f": 0.14, "Ag 4d": 0.041, "Au 5d": 0.061}}, "ground_state": {"method": "r²SCAN", "program": "our DFT code", "energy_above_hull_meV_per_atom": 54, "magnetic_order": "none"}, "notes_on_the_results": {"notes": ["Within 1.5 eV of the Fermi level the density of states, per eV and atom and averaged over about 0.1 eV, is highest (3.50) at +1.45 eV. Within 1.5 eV of the Fermi level it is lowest (0.26) at −1.40 eV.", "The rest of the states lies in shells that aren't named, such as most elements' outer s, or in no orbital, as between the atoms. At the Fermi level it is so large that the named shells are a poor description. Most metals' empty p shells aren't projected on, so their neighbours' counts and shares take in part of that weight."]}, "run_times": {"this_property": ["Our DFT code, r²SCAN single point with density of states (14 atoms, 9×9×9 k-mesh, 16×16×16 k-mesh for the density of states): 7.7 min on 16 vCPUs (Intel Xeon)."]}}